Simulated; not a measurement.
{"formula": "Fe3Co", "space_group": "Fm-3m", "property": "lattice thermal conductivity", "of": {"temperature_K": 600}, "method": {"name": "the phonons' Boltzmann equation with three-phonon, four-phonon and isotope scattering but none by electrons or spins, and wave-like tunnelling between branches, on forces from r²SCAN", "program": "The DFT code, phono3py 4.13 and FourPhonon 1.3, with our own scripts for the force constants", "known_error": "In our test on six metals, against the lattice's part in published calculations that have the electrons' scattering, three came within 15% and three were about 2 to 4 times too high, and four carbides and nitrides that we checked for their high values were 4 to 9 times too high."}, "notes": ["The conductivity is the ordered model's. Scattering by disorder is left out, so the disordered alloy's may be several times lower, above all where it mixes unlike masses.", "The conductivity is a mean over directions, for the perfect lattice as it is at 0 K, whether or not that survives to this temperature.", "The force constants were fitted to the forces in 72 randomly displaced supercells, without the long-range forces of Born charges, which need a gap.", "The forces are those of the ferromagnetic state that was calculated, at 0 K. Heat that the spins carry is left out, and so is their scattering of phonons. That scattering would lower the lattice's part, above all where the spins are disordered.", "In r²SCAN the crystal has no gap, or one of under 0.1 eV. Heat that electrons carry, which is most of a good metal's, is left out, and so is their scattering of phonons. In our test, InAs, InSb and black phosphorus, whose calculated gaps are under 0.1 eV, came within 13% of their measured conductivities. Cu, TiC and θ-TaN came within 15% of the lattice's part in published calculations that have that scattering, but W was 4 times as high. Al was about 2 to 3.5 times as high as published even without it. TiN, HfN, TaC and NbC, which were checked for their high values, were 4 to 9 times as high as published lattice parts.", "The strongest bonds set the cubic forces' share, which says little of a loosely held atom.", "The carriers' medians are weighted by the heat that each mode carries, and that of the free path needn't be the product of the other two. These medians follow whichever modes still carry the heat, so more scattering can raise them.", "Branches are counted from the lowest at each wavevector.", "The phonons' mesh has 3,375 wavevectors, and a listed mode's share of the heat is that of all its equivalent wavevectors together. The modes nearest Γ also stand for the longer waves that the mesh misses, so their shares, and those of the lowest frequencies, depend on the mesh. The four-phonon rates are sampled at random, so the lifetime and share of a mode that is scattered mostly that way can be far off.", "Tunnelling between branches is in the conductivity, and is left out of the shares of the heat and of the medians. Tunnelling isn't calculated again for any figure in grains, with one isotope or without four-phonon scattering.", "The grains' walls are taken to scatter every phonon.", "The heat capacity and the diffusivity too are the vibrations' alone.", "The supercells' electrons are smeared by 0.2 eV, which weakens any anomaly that comes from the Fermi surface.", "Wavevectors q are in the reciprocal axes of the conventional cell.", "The remaining notes are on the crystal's structure and ground state.", "r²SCAN puts the magnetic metals Cr, Fe and Co too low in energy beside many of their compounds, so one that has been made can seem unstable, most of all where that element is among its competing phases.", "r²SCAN can give a metal moments that are too large, or that the real one lacks, and can choose the wrong order."], "caution": "Some of these results are doubtful; see the notes after them.", "values": {"conductivity_W_per_m_K": 38, "isotopically_pure_conductivity_W_per_m_K": 38, "conductivity_in_100_nm_grains_W_per_m_K": 29, "lattice_thermal_diffusivity_mm2_per_s": 11, "isochoric_heat_capacity_MJ_per_m3_K": 3.53, "heat_carriers": {"median_free_path_nm": 23, "median_speed_km_per_s": 3.0, "median_lifetime_ps": 6.9, "percent_of_heat_capacity_that_carries_half_the_heat": 12}, "frequency_below_which_heat_is_carried_cm-1": {"50%": 183, "90%": 253}, "percent_of_heat_by_frequency_cm-1": {"0 to 50": 7, "50 to 100": 8, "100 to 150": 17, "150 to 200": 27, "200 to 250": 29, "250 to 300": 11}, "percent_of_heat_by_branch": {"1": 18, "2": 18, "3": 21, "4": 6, "5": 8, "6": 9, "7 to 12": 20}, "modes_that_carry_the_most_heat": [{"branch": 3, "at": "q = (2/15, 0, 0)", "equivalent_wavevectors": 6, "frequency_cm-1": 46, "speed_km_per_s": 5.9, "lifetime_ps": 63, "percent_of_heat": 1.6}, {"branch": 3, "at": "q = (1/15, 1/15, 1/15)", "equivalent_wavevectors": 8, "frequency_cm-1": 45, "speed_km_per_s": 6.6, "lifetime_ps": 31, "percent_of_heat": 1.4}, {"branch": 3, "at": "q = (1/5, 1/15, 1/15)", "equivalent_wavevectors": 24, "frequency_cm-1": 81, "speed_km_per_s": 6.2, "lifetime_ps": 10, "percent_of_heat": 0.9}, {"branch": 3, "at": "q = (2/5, 4/15, 2/15)", "equivalent_wavevectors": 48, "frequency_cm-1": 177, "speed_km_per_s": 5.3, "lifetime_ps": 6.7, "percent_of_heat": 0.9}, {"branch": 3, "at": "q = (7/15, 1/5, 1/15)", "equivalent_wavevectors": 48, "frequency_cm-1": 178, "speed_km_per_s": 5.2, "lifetime_ps": 6.5, "percent_of_heat": 0.9}, {"branch": 3, "at": "q = (1/3, 1/5, 1/15)", "equivalent_wavevectors": 48, "frequency_cm-1": 143, "speed_km_per_s": 5.7, "lifetime_ps": 5.4, "percent_of_heat": 0.9}, {"branch": 1, "at": "q = (1/15, 1/15, 1/15)", "equivalent_wavevectors": 8, "frequency_cm-1": 23, "speed_km_per_s": 3.3, "lifetime_ps": 65, "percent_of_heat": 0.8}, {"branch": 2, "at": "q = (1/15, 1/15, 1/15)", "equivalent_wavevectors": 8, "frequency_cm-1": 23, "speed_km_per_s": 3.3, "lifetime_ps": 65, "percent_of_heat": 0.8}], "heat_capacity_weighted_anharmonic_linewidth_percent_of_frequency": 0.5, "cubic_forces_at_classical_thermal_displacements_percent_of_harmonic": 15, "four_phonon_percent_of_heat_carrying_phonons_scattering": 27, "tunnelling_percent_of_conductivity": 2}, "structure": {"cell": {"a": 5.676}, "sites": [["Fe", "4a", 0, 0, 0], ["Fe", "8c", 0.25, 0.25, 0.25], ["Co", "4b", 0.5, 0.5, 0.5]], "relaxed_in": "r²SCAN", "starting_structure": "an ordered model of a disordered alloy, made by putting other elements into a structure from the Materials Project or the Crystallography Open Database and relaxing it with the learned potential PET-OMat"}, "ground_state": {"method": "r²SCAN", "program": "dft", "energy_above_hull_meV_per_atom": 17, "magnetic_order": "ferromagnetic"}, "notes_on_the_results": {"notes": ["Its phonons live so long that scattering by electrons, which is left out, may well dominate. So the conductivity may be several times too high, and fall too fast with temperature.", "The conductivity would be 78% higher without four-phonon scattering, and 17% lower in the relaxation-time approximation. The rise without four-phonon scattering is more than those collisions' share suggests, partly since it rests on modes with little other scattering, which are sampled coarsely.", "Our own correction for the longest sound waves, which phono3py's mesh samples poorly, gives 3% of the conductivity.", "A separate calculation of its harmonic spectrum, by frozen waves, found no imaginary mode at its own wavevectors.", "The remaining notes are on the crystal's structure and ground state.", "Another structure of this formula, one from the Materials Project in space group P4/mmm, lies 11 meV per atom below the crystal."]}, "run_times": {"this_property": ["Drawing of randomly displaced supercells: 1 s on 4 vCPUs (Intel Xeon).", "r²SCAN single point, 76 runs (spin-polarised): from 16 s (16 atoms, 100 k-points) to 2.0 min (32 atoms, 120 k-points) on 16 vCPUs, summing to 55 min.", "phono3py and FourPhonon, phonon Boltzmann transport with three-phonon scattering and randomly sampled four-phonon processes, after a fit of force constants to given forces (4 atoms, 3,375 three-phonon q-points): 82 s on 16 vCPUs (Intel Xeon).", "Together these used 15 vCPU-hours."]}}